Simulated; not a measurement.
{"material": "amorphous SiO₂/largely crystalline HfO₂ with an oxide layer of 75% V and 25% Sr", "family": "dipole layers between amorphous silica and largely crystalline hafnia", "design": {"dopant": "V", "codopant": "Sr", "share": 25}, "added_cations_1e14_per_cm2": {"Sr": 1.81, "V": 5.44}, "method": "Learned potentials made this structure. NEP89 quenched the two films, and PET-MAD relaxed them, and then, with every mass set to 25 u, melted the middle of the stack at 5000 K, held it at 3200 K for 4.5 ps, cooled it to 1400 K in 9 ps and then to 100 K, and relaxed it. r²SCAN at 500 eV (PAW, Γ point, dipole correction) then relaxed it for up to 12 steps, towards 0.12 eV/Å. Atoms tagged 0 stayed where the potentials put them, and those tagged 2 moved as one body. The undoped stacks' and crystalline oxides' values were calculated beforehand in the DFT code, with the same PAW files. A threshold shift is the vacuum step of a blank, which is the same stack with a layer of HfO₂, less this stack's.", "check_against_measurements": "This method missed its check: for six elements, differences between mean shifts were 0.32 V off, where 0.25 was allowed and predicting no change gives 0.44. That supports a large change's direction, and not its size. The other quantities are unchecked. Measured with Sr alone, in other stacks: the most negative of five caps of unknown dose (Kirsch et al., Applied Physics Letters, 2008), whose shifts were 0.25 to 0.6 V in size (Sivasubramani et al., VLSI Symposium 2007). No measured shift was compared for V.", "limits": "There is no silicon channel, gate metal or fixed charge, and the layer was put at the interface by hand. The potentials have no explicit long-range electrostatics. PET-MAD's energies favour large dipoles more than r²SCAN's do, so it probably exaggerates differences between layers. The slab's free faces can set its gap. The melt's height is fixed by an assumed volume for each oxide, which the added thickness mostly repeats.", "note": "This is one small glass. Its step scatters from glass to glass by 0.6 to 1.2 V, depending on the layer, so only the mean of many is a prediction. A state's shares are as the DFT code divides it among the atoms, and another division would give other shares.", "zero_of_the_shifts": "The blank only adds HfO₂ to HfO₂, which should shift nothing, yet its vacuum step lies 0.26 ± 0.05 V from that of the stack with no layer, for an unknown cause. So the zero of these shifts is unsure by about that much, and those from the blank were mostly more negative than the measured ones.", "threshold_shift_of_all_cells_V": {"mean": -0.378, "standard_error": 0.071, "cells": 126, "mean_from_the_stack_with_no_layer": -0.111}, "r2SCAN": {"vacuum_step_hafnia_less_silica_eV": -1.696, "slab_gap_eV": 2.411, "highest_filled_state_shares": {"Si": 0.05, "O": 0.95, "Hf": 0.0, "Sr": 0.0, "V": 0.0}, "lowest_empty_state_shares": {"Si": 0.01, "O": 0.26, "Hf": 0.02, "Sr": 0.0, "V": 0.71}, "threshold_shift_V": 0.43, "largest_force_left_eV_per_angstrom": 0.113, "dopants": {"Sr": {"effective_coordination_number": 5.26, "oxygen_bond_angstrom": 2.574, "share_of_its_oxygens_on_Si": 0.36, "share_of_its_oxygens_on_Hf": 0.36}, "V": {"effective_coordination_number": 3.94, "oxygen_bond_angstrom": 1.716, "share_of_its_oxygens_on_Si": 0.29, "share_of_its_oxygens_on_Hf": 0.54}}, "Si_O_Si_bridges": 45, "oxygens_on_one_Si": 7, "O_O_bonds": 0}, "structure_from_the_learned_potentials": {"cell_angstrom": [10.5, 10.5, 30.0], "elements": "Si O Si O O O O O O Si O O Si O O O Si O O O Si O O O Si O O O O O Si O Si Si Si Si Si Si O O O O O Si Si O O O Si O O Si O Si Si O O Si O Si O O O O Si O O O O O Si O O O O Hf O O O O Hf O O Hf O Hf Hf O O O O O Hf O Hf O Hf O Hf Hf Hf O Hf O Hf O Hf O Hf O O Hf O O Hf O Hf O O O O O O Hf Hf Hf Hf O O O O Hf O O O O O O O O O Hf O O O Sr O O V O O O O V O O O Sr V O O O V O O O O V V", "tags": "1101011001111011100000001111101011110001110010010010100110011011100100011222211212221212111121121112121222112221121122111211122112222222111122121111111111111111111111111", "positions_angstrom": [[8.329, 2.966, 11.803], [0.998, 10.056, 14.751], [9.562, 9.841, 6.604], [2.853, 9.416, 12.775], [8.583, 8.67, 5.996], [9.913, 3.305, 11.858], [0.338, 0.639, 10.389], [3.155, 3.699, 8.16], [9.185, 4.072, 5.9], [3.025, 5.47, 11.537], [2.782, 0.438, 9.922], [7.94, 2.145, 13.157], [7.94, 8.088, 9.748], [2.905, 9.26, 7.892], [3.893, 8.642, 10.379], [5.497, 3.23, 9.969], [2.742, 9.403, 9.492], [1.441, 1.63, 7.595], [7.373, 2.01, 6.079], [2.531, 6.176, 7.609], [7.741, 3.559, 6.531], [5.068, 5.57, 7.889], [2.299, 7.861, 5.669], [6.284, 1.317, 8.351], [1.843, 1.532, 10.738], [1.316, 2.833, 9.867], [9.277, 8.978, 9.857], [3.238, 2.355, 11.277], [7.448, 9.445, 13.454], [8.574, 0.166, 7.621], [6.744, 8.461, 12.414], [7.752, 3.458, 8.186], [3.758, 8.328, 11.963], [6.819, 2.589, 9.252], [4.612, 3.124, 11.366], [6.413, 2.082, 13.749], [7.122, 0.737, 7.094], [2.515, 6.272, 5.992], [0.587, 4.054, 7.615], [1.451, 1.217, 12.457], [7.536, 9.092, 17.872], [3.24, 5.659, 9.953], [2.121, 0.061, 5.691], [1.067, 1.28, 6.026], [8.251, 5.932, 11.746], [4.037, 5.784, 5.515], [10.129, 0.573, 5.692], [1.349, 8.718, 10.008], [3.575, 5.255, 8.444], [0.416, 9.106, 7.116], [0.252, 4.195, 14.192], [7.108, 8.424, 6.695], [7.618, 4.458, 11.792], [5.492, 5.781, 6.329], [1.964, 9.177, 6.566], [6.912, 8.74, 10.824], [5.172, 8.367, 12.722], [1.657, 3.068, 8.331], [7.347, 8.009, 8.255], [0.189, 4.512, 12.613], [8.266, 6.565, 10.258], [6.373, 9.893, 6.536], [3.053, 6.914, 12.244], [1.616, 4.809, 11.96], [0.086, 9.579, 10.556], [0.985, 2.749, 5.317], [1.237, 5.369, 5.444], [7.85, 2.206, 10.461], [6.233, 7.219, 6.063], [6.572, 4.59, 6.003], [0.334, 4.105, 6.014], [7.473, 6.995, 12.705], [2.132, 2.42, 15.27], [2.408, 8.199, 22.862], [0.645, 3.265, 24.678], [4.157, 7.085, 23.149], [5.902, 5.679, 22.663], [0.742, 1.672, 21.042], [4.639, 1.565, 20.82], [7.661, 0.458, 24.614], [6.034, 2.864, 20.008], [4.153, 3.269, 24.676], [0.651, 0.456, 24.62], [4.151, 1.834, 23.151], [6.36, 3.079, 15.042], [0.657, 7.082, 23.156], [9.43, 4.864, 20.671], [7.649, 3.268, 24.673], [5.762, 0.671, 14.211], [7.954, 9.737, 20.655], [0.244, 9.808, 20.505], [7.622, 6.387, 17.842], [9.399, 4.418, 24.251], [4.178, 3.39, 16.808], [6.018, 6.003, 20.5], [2.395, 0.422, 22.666], [9.326, 0.964, 20.525], [7.335, 4.424, 20.516], [6.011, 7.547, 17.346], [2.399, 4.417, 24.251], [2.123, 0.167, 20.349], [5.901, 2.95, 22.856], [5.849, 10.255, 20.613], [4.149, 5.709, 24.617], [0.647, 1.832, 23.149], [4.163, 8.517, 24.677], [3.65, 8.071, 19.298], [0.267, 6.907, 21.069], [5.902, 4.419, 24.245], [7.656, 8.518, 24.675], [5.907, 8.202, 22.854], [9.452, 8.273, 20.44], [2.446, 6.464, 19.07], [9.4, 5.678, 22.67], [2.769, 5.164, 20.574], [2.179, 5.1, 16.009], [9.41, 9.67, 24.246], [9.41, 8.2, 22.862], [4.68, 4.294, 20.629], [9.099, 0.669, 18.477], [5.166, 5.993, 18.731], [0.662, 8.515, 24.683], [3.906, 9.583, 20.768], [3.482, 5.482, 17.466], [0.882, 3.076, 19.025], [7.652, 1.834, 23.145], [5.91, 9.667, 24.246], [3.946, 7.556, 17.242], [6.272, 0.812, 18.859], [5.904, 0.425, 22.663], [7.648, 5.71, 24.623], [7.657, 7.085, 23.15], [4.154, 0.458, 24.619], [2.398, 2.946, 22.866], [9.405, 0.425, 22.659], [2.393, 5.674, 22.667], [9.828, 6.523, 16.141], [0.93, 4.312, 20.762], [4.108, 6.837, 21.059], [7.854, 6.922, 20.98], [0.651, 5.707, 24.628], [2.408, 9.668, 24.251], [7.444, 1.734, 21.053], [9.399, 2.952, 22.857], [2.382, 9.448, 18.731], [9.282, 7.998, 14.306], [0.365, 3.256, 17.049], [9.459, 2.949, 19.841], [9.324, 6.499, 17.712], [2.654, 4.073, 18.813], [4.304, 4.606, 11.981], [0.052, 9.286, 12.242], [5.169, 9.777, 16.324], [5.73, 3.827, 16.527], [5.553, 2.472, 12.476], [6.466, 3.369, 18.019], [9.951, 5.259, 18.763], [2.664, 0.344, 16.678], [7.613, 0.21, 17.829], [5.678, 8.442, 19.311], [5.449, 5.536, 16.334], [7.608, 0.425, 16.058], [6.438, 9.871, 15.241], [1.941, 1.427, 18.786], [6.924, 8.166, 15.548], [9.775, 7.95, 18.511], [9.746, 5.873, 12.44], [1.209, 3.711, 15.62], [1.335, 10.17, 13.138]]}, "structure_after_r2SCAN": {"cell_angstrom": [10.5, 10.5, 30.0], "elements": "Si O Si O O O O O O Si O O Si O O O Si O O O Si O O O Si O O O O O Si O Si Si Si Si Si Si O O O O O Si Si O O O Si O O Si O Si Si O O Si O Si O O O O Si O O O O O Si O O O O Hf O O O O Hf O O Hf O Hf Hf O O O O O Hf O Hf O Hf O Hf Hf Hf O Hf O Hf O Hf O Hf O O Hf O O Hf O Hf O O O O O O Hf Hf Hf Hf O O O O Hf O O O O O O O O O Hf O O O Sr O O V O O O O V O O O Sr V O O O V O O O O V V", "tags": "1101011001111011100000001111101011110001110010010010100110011011100100011222211212221212111121121112121222112221121122111211122112222222111122121111111111111111111111111", "positions_angstrom": [[8.463, 2.891, 11.713], [1.181, 10.092, 14.729], [9.562, 9.841, 6.604], [2.965, 9.431, 12.742], [8.583, 8.67, 5.996], [10.037, 3.245, 11.831], [0.418, 0.612, 10.378], [3.155, 3.699, 8.16], [9.185, 4.072, 5.9], [3.112, 5.471, 11.534], [2.858, 0.418, 9.935], [8.074, 2.011, 13.018], [8.015, 8.041, 9.719], [2.905, 9.26, 7.892], [3.967, 8.623, 10.367], [5.583, 3.226, 10.009], [2.804, 9.384, 9.494], [1.441, 1.63, 7.595], [7.373, 2.01, 6.079], [2.531, 6.176, 7.609], [7.741, 3.559, 6.531], [5.068, 5.57, 7.889], [2.299, 7.861, 5.669], [6.284, 1.317, 8.351], [1.918, 1.525, 10.724], [1.354, 2.822, 9.872], [9.335, 8.958, 9.856], [3.311, 2.366, 11.254], [7.595, 9.374, 13.36], [8.574, 0.166, 7.621], [6.837, 8.372, 12.375], [7.752, 3.458, 8.186], [3.854, 8.31, 11.953], [6.859, 2.566, 9.248], [4.689, 3.116, 11.395], [6.591, 2.021, 13.685], [7.122, 0.737, 7.094], [2.515, 6.272, 5.992], [0.587, 4.054, 7.615], [1.529, 1.235, 12.438], [8.028, 9.054, 17.761], [3.312, 5.677, 9.954], [2.121, 0.061, 5.691], [1.067, 1.28, 6.026], [8.358, 5.858, 11.697], [4.037, 5.784, 5.515], [10.129, 0.573, 5.692], [1.414, 8.695, 10.008], [3.575, 5.255, 8.444], [0.416, 9.106, 7.116], [0.521, 4.095, 14.156], [7.108, 8.424, 6.695], [7.74, 4.378, 11.713], [5.492, 5.781, 6.329], [1.964, 9.177, 6.566], [6.965, 8.65, 10.79], [5.269, 8.304, 12.718], [1.657, 3.068, 8.331], [7.347, 8.009, 8.255], [0.315, 4.441, 12.597], [8.398, 6.523, 10.22], [6.373, 9.893, 6.536], [3.116, 6.914, 12.249], [1.701, 4.801, 11.9], [0.152, 9.557, 10.549], [0.985, 2.749, 5.317], [1.237, 5.369, 5.444], [7.954, 2.138, 10.382], [6.233, 7.219, 6.063], [6.572, 4.59, 6.003], [0.334, 4.105, 6.014], [7.558, 6.904, 12.655], [2.572, 2.405, 15.133], [2.934, 8.146, 22.73], [1.171, 3.212, 24.545], [4.683, 7.032, 23.017], [6.428, 5.626, 22.531], [1.257, 1.628, 20.902], [5.157, 1.519, 20.718], [8.187, 0.405, 24.482], [6.54, 2.82, 19.89], [4.679, 3.216, 24.544], [1.177, 0.403, 24.488], [4.677, 1.781, 23.019], [6.715, 3.043, 14.95], [1.183, 7.029, 23.024], [9.93, 4.808, 20.546], [8.175, 3.215, 24.541], [5.989, 0.625, 14.223], [8.472, 9.685, 20.528], [0.743, 9.772, 20.365], [8.11, 6.351, 17.802], [9.925, 4.365, 24.118], [4.638, 3.416, 16.745], [6.528, 5.962, 20.351], [2.921, 0.369, 22.534], [9.831, 0.912, 20.384], [7.83, 4.372, 20.388], [6.498, 7.488, 17.24], [2.925, 4.364, 24.119], [2.634, 0.124, 20.222], [6.427, 2.897, 22.724], [6.371, 10.199, 20.5], [4.675, 5.656, 24.485], [1.173, 1.779, 23.016], [4.689, 8.464, 24.545], [4.146, 8.024, 19.183], [0.801, 6.879, 20.941], [6.428, 4.366, 24.113], [8.182, 8.465, 24.543], [6.433, 8.149, 22.722], [9.974, 8.222, 20.304], [2.935, 6.427, 18.959], [9.926, 5.625, 22.538], [3.276, 5.119, 20.454], [2.597, 5.06, 15.877], [9.936, 9.617, 24.114], [9.936, 8.147, 22.73], [5.187, 4.244, 20.516], [9.587, 0.643, 18.334], [5.628, 5.901, 18.605], [1.188, 8.462, 24.551], [4.422, 9.549, 20.63], [3.928, 5.449, 17.333], [1.398, 3.025, 18.929], [8.178, 1.781, 23.012], [6.436, 9.614, 24.114], [4.438, 7.502, 17.143], [6.753, 0.751, 18.74], [6.43, 0.372, 22.531], [8.174, 5.657, 24.491], [8.183, 7.032, 23.018], [4.68, 0.405, 24.487], [2.924, 2.893, 22.733], [9.931, 0.372, 22.527], [2.919, 5.621, 22.535], [10.254, 6.465, 16.013], [1.433, 4.27, 20.658], [4.62, 6.789, 20.933], [8.392, 6.856, 20.849], [1.177, 5.654, 24.496], [2.934, 9.614, 24.119], [7.951, 1.672, 20.922], [9.925, 2.899, 22.725], [2.86, 9.392, 18.618], [9.507, 7.872, 14.191], [0.836, 3.192, 16.96], [9.964, 2.903, 19.718], [9.81, 6.458, 17.601], [3.138, 4.045, 18.701], [4.385, 4.608, 11.994], [0.161, 9.276, 12.239], [5.596, 9.695, 16.314], [6.2, 3.821, 16.44], [5.607, 2.453, 12.522], [6.979, 3.318, 17.894], [10.468, 5.229, 18.644], [3.066, 0.284, 16.559], [8.095, 0.17, 17.7], [6.201, 8.334, 19.23], [5.962, 5.524, 16.2], [8.025, 0.357, 15.922], [6.798, 9.823, 15.167], [2.473, 1.389, 18.666], [7.366, 8.116, 15.468], [10.287, 7.919, 18.364], [9.83, 5.783, 12.448], [1.619, 3.67, 15.512], [1.446, 10.186, 13.113]]}, "run_times": ["melt and quench of 2 cells with the learned potential PET-MAD, 64 runs (169 atoms): 2,301 to 7,429 s each on 4 vCPUs (AMD EPYC, Intel Xeon).", "r²SCAN relaxation, 128 runs (169 atoms): 111 to 795 s each on 16 vCPUs (AMD EPYC, Intel Xeon).", "HSE06 single point, 4 runs (169 atoms): 723 to 1,147 s each on 16 vCPUs (AMD EPYC, Intel Xeon)."]}